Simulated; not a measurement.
{"formula": "SmBi2O4I", "space_group": "P4/mmm", "property": "phonon spectrum", "method": {"name": "harmonic phonons by finite displacements in r²SCAN", "program": "Our DFT code for the forces and phonopy 4.13 for the interpolation, with our own scripts for the force constants and sums", "known_error": "In our tests of r²SCAN on insulators without moments, the highest optical frequency at Γ, without any longitudinal shift, was typically 1.3% from the measured one (91 crystals) and the entropy at 298 K 1.2% (62), with nine in ten within about 6 and 4%, but one soft polar mode was 30% too low."}, "notes": ["The force constants are from frozen waves at 7 distinct wavevectors, on a superlattice that is at least 11 Å across.", "The LO–TO splitting is from Born charges and ε∞ found by perturbation theory in our DFT code with r²SCAN.", "The sums over the modes are given whether or not the crystal survives to each temperature, and leave out anharmonicity and thermal expansion.", "The sums also lack the part of the 4f electrons that are held in the core.", "An instability between the calculated wavevectors could be missed, as could a weak one to a uniform strain.", "The Debye temperature is that of a Debye spectrum with the same mean frequency, and can lie far from the usual one, which rests on the sound waves.", "The dispersion's lines are in the reciprocal axes of the conventional cell, and run from Γ up to the wave that doubles the primitive cell. A point with * is interpolated, which is least sure for the lowest branches, and can make a real mode imaginary. At ζ = 0 the longitudinal modes have their shift for that direction.", "The vibrations are calculated without spin–orbit coupling, which can shift them with such heavy atoms.", "Our tests of these vibrations against measurement had no crystal with a partly filled 4f shell in the core.", "The remaining notes are on the crystal's structure and ground state.", "Sm is calculated as trivalent, with its 4f electrons held in the core, so their moment and levels are left out. Its PAW file is pslibrary's, regenerated with an added f projector that was set by agreement with VASP.", "Sm's empty 4f level may really lie below the conduction band, and narrow the gap.", "The gap in r²SCAN is typically 20 to 30% too narrow, by our tests.", "With spin–orbit coupling a gap in r²SCAN is usually too narrow, so it needn't be nearer the real one than the gap without.", "The ground state's values with spin–orbit coupling are our DFT code's without it, plus the changes that VASP finds in r²SCAN, since our DFT code can't add it with our PAW files that hold 4f electrons in the core."], "caution": "The crystal's structure or ground state is in some doubt; see the notes after the results.", "values": {"has_imaginary_modes": false, "highest_frequency_cm-1": 548, "optical_frequencies_at_gamma_cm-1": [54, 54, 58, 58, 67, 106, 106, 118, 193, 257, 257, 262, 262, 301, 396, 413, 432, 432, 443, 443, 523], "frequencies_at_zone_boundary_cm-1": {"Z": [22, 22, 40, 44, 44, 60, 60, 75, 106, 106, 123, 195, 259, 259, 260, 260, 302, 412, 432, 432, 442, 442, 513, 523], "X": [50, 59, 66, 67, 72, 84, 96, 100, 105, 141, 168, 174, 240, 351, 361, 366, 376, 385, 389, 399, 418, 466, 480, 488], "R": [50, 60, 66, 66, 79, 86, 89, 105, 105, 131, 173, 174, 241, 353, 362, 367, 372, 383, 388, 399, 422, 456, 487, 488], "M": [61, 93, 93, 96, 96, 110, 116, 122, 135, 135, 186, 186, 204, 224, 258, 285, 285, 285, 361, 361, 446, 519, 526, 548], "A": [62, 93, 93, 97, 97, 114, 116, 117, 134, 134, 186, 186, 204, 224, 258, 285, 285, 285, 361, 361, 449, 524, 527, 542]}, "dispersion_cm-1": {"(ζ, 0, 0)": {"ζ = 0": [0, 0, 0, 54, 58, 58, 65, 67, 105, 110, 118, 193, 257, 262, 262, 301, 396, 399, 413, 432, 443, 443, 500, 523], "ζ = 1/8*": [17, 29, 45, 55, 61, 62, 73, 73, 105, 110, 128, 184, 267, 269, 271, 306, 396, 399, 407, 429, 440, 447, 500, 518], "ζ = 1/4*": [41, 47, 59, 61, 65, 76, 85, 90, 105, 115, 149, 173, 260, 295, 296, 328, 393, 396, 403, 421, 431, 456, 496, 506], "ζ = 3/8*": [50, 58, 64, 65, 66, 86, 92, 99, 105, 133, 167, 169, 246, 330, 333, 351, 385, 391, 404, 412, 414, 464, 486, 494], "ζ = 1/2": [50, 59, 66, 67, 72, 84, 96, 100, 105, 141, 168, 174, 240, 351, 361, 366, 376, 385, 389, 399, 418, 466, 480, 488]}, "(ζ, ζ, 0)": {"ζ = 0": [0, 0, 0, 54, 58, 58, 65, 67, 105, 110, 118, 193, 257, 262, 262, 301, 396, 399, 413, 432, 443, 443, 500, 523], "ζ = 1/8*": [26, 33, 58, 61, 63, 72, 73, 82, 103, 121, 128, 180, 242, 250, 300, 306, 399, 399, 410, 428, 431, 457, 503, 515], "ζ = 1/4*": [57, 63, 64, 78, 79, 87, 94, 100, 109, 152, 154, 165, 215, 242, 282, 320, 362, 387, 408, 413, 420, 491, 507, 520], "ζ = 3/8*": [60, 86, 89, 91, 94, 96, 102, 115, 123, 149, 177, 178, 213, 241, 251, 299, 309, 320, 379, 382, 439, 515, 520, 538], "ζ = 1/2": [61, 93, 93, 96, 96, 110, 116, 122, 135, 135, 186, 186, 204, 224, 258, 285, 285, 285, 361, 361, 446, 519, 526, 548]}, "(0, 0, ζ)": {"ζ = 0": [0, 0, 0, 54, 54, 58, 58, 92, 105, 105, 118, 195, 257, 257, 262, 262, 301, 413, 432, 432, 443, 443, 513, 523], "ζ = 1/8*": [8, 8, 13, 52, 52, 59, 59, 89, 106, 106, 119, 195, 257, 257, 262, 262, 301, 413, 432, 432, 443, 443, 513, 523], "ζ = 1/4*": [14, 14, 26, 49, 49, 60, 60, 84, 106, 106, 121, 195, 258, 258, 261, 261, 301, 413, 432, 432, 443, 443, 513, 523], "ζ = 3/8*": [20, 20, 36, 46, 46, 60, 60, 78, 106, 106, 122, 195, 258, 258, 261, 261, 302, 413, 432, 432, 442, 442, 513, 523], "ζ = 1/2": [22, 22, 40, 44, 44, 60, 60, 75, 106, 106, 123, 195, 259, 259, 260, 260, 302, 412, 432, 432, 442, 442, 513, 523]}}, "density_of_states": {"bin_width_cm-1": 40, "percent_of_modes": [1, 17, 20, 6, 7, 2, 6, 6, 5, 8, 10, 3, 9, 2]}, "mean_frequency_cm-1": 241, "mean_frequency_by_element_cm-1": {"Sm": 133, "Bi": 109, "O": 376, "I": 71}, "debye_temperature_of_the_mean_frequency_K": 461, "widest_gap_cm-1": 9, "branch_groups": [{"branches": 12, "range_cm-1": [0, 195], "kinetic_energy_percent": {"Bi": 48, "I": 25, "Sm": 24}}, {"branches": 12, "range_cm-1": [204, 548], "kinetic_energy_percent": {"O": 97}}], "zero_point_energy_meV_per_atom": 44.7, "vibrational_free_energy_meV_per_atom": {"50 K": 44, "100 K": 40, "200 K": 23, "298 K": -3, "600 K": -124, "1000 K": -342}, "vibrational_entropy_J_per_K_mol_atoms": {"50 K": 4.1, "100 K": 10.8, "200 K": 21.6, "298 K": 29.7, "600 K": 45.8, "1000 K": 58.3}, "isochoric_heat_capacity_J_per_K_mol_atoms": {"50 K": 7.0, "100 K": 12.4, "200 K": 18.8, "298 K": 21.6, "600 K": 24.0, "1000 K": 24.6}, "isochoric_specific_heat_at_298_K_J_per_g_K": 0.228, "mean_on_site_force_constant_N_per_m": {"Sm": 187, "Bi": 194, "O": 142, "I": 41}, "rms_displacement_along_one_axis_at_298_K_Å": {"Sm": 0.078, "Bi": 0.078, "O": 0.086, "I": 0.118}, "rms_displacement_along_one_axis_at_0_K_Å": {"Sm": 0.032, "Bi": 0.03, "O": 0.057, "I": 0.045}, "rms_displacement_by_axis_at_298_K_Å": {"Sm": {"c": 0.091, "perpendicular to c": 0.07}, "Bi": {"c": 0.08, "perpendicular to c": 0.077}, "O": {"c": 0.097, "perpendicular to c": 0.081}, "I": {"c": 0.131, "perpendicular to c": 0.111}}}, "structure": {"cell": {"a": 3.951, "c": 9.713}, "sites": [["Sm", "1a", 0, 0, 0], ["Bi", "2h", 0.5, 0.5, 0.2569], ["O", "4i", 0, 0.5, 0.1466], ["I", "1b", 0, 0, 0.5]], "relaxed_in": "r²SCAN", "starting_structure": "a measured one from the Crystallography Open Database"}, "ground_state": {"method": "r²SCAN", "program": "our DFT code", "energy_above_hull_meV_per_atom": 0, "magnetic_order_without_4f_moments": "none"}, "notes_on_the_results": {"notes": ["The optical frequencies at Γ are without the shift of the longitudinal modes, which takes none above the highest.", "The zone's boundary is listed only where a wave doubles the cell. The softest mode there has 69% of its kinetic energy on Bi and 23% on Sm, and moves the atoms mostly perpendicular to c.", "The remaining notes are on the crystal's structure and ground state.", "The ground state's band edges weren't searched for again with spin–orbit coupling, so its gap with that may be too wide."]}, "run_times": {"this_property": ["Our DFT code, r²SCAN single point, 9 runs (8 atoms, 144 k-points): 11 to 26 s each on 4 vCPUs (AMD EPYC), summing to 3.4 min.", "Our DFT code, r²SCAN single point, 24 runs: from 13 s (16 atoms, 72 k-points) to 42 s (32 atoms, 36 k-points) on 16 vCPUs (AMD EPYC), summing to 9.2 min.", "Our DFT code, r²SCAN DFPT permittivity and Born charges with their ground state (8 atoms, 100 k-points, 400-point k-mesh for the field's response in a reduced basis, 864-point k-mesh for the sum of the electric susceptibility): 2.3 min on 4 vCPUs (AMD EPYC).", "phonopy, phonon spectrum and thermal properties from given force constants (8 atoms): 3 s on 4 vCPUs (AMD EPYC).", "phonopy, phonon density of states from given force constants (8 atoms): 2 s on 4 vCPUs (AMD EPYC).", "phonopy, phonon dispersion from given force constants (8 atoms): 2 s on 4 vCPUs (AMD EPYC).", "Together these used 2.9 vCPU-hours."]}}